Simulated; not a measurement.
{"series": "O₂ molecules in amorphous In–Ga–Zn oxides in which Zn is 1/6 of the cations", "what_changes": "how much of the rest is Ga, in place of In, and the rate of cooling where the members' names differ in it", "about": "These values are gathered from the members' own records, and the series may have further members that aren't given here. A pair of members is compared in the methods that have both. The methods disagree on it if two put it in opposite orders, each by more than any stated margin, and it's otherwise too close to tell if one is within that margin. Signs are counted likewise. A percentage is null where the mean size is within the margin. Agreement between methods doesn't show that they're right.", "quantities": [{"quantity": "the mean over sites of the level (0/−2) from the conduction edge, in eV", "methods_and_checks": ["Plane-wave PAW DFT in our DFT code, in periodic amorphous cells of about 72 metal atoms that a learned potential quenched and r²SCAN relaxed. r²SCAN found the structures, and the hybrids are single points there. DD-PBE0 has 1/ε∞ of exact exchange, and HISS is a double range-separated hybrid. Each site is an O that was chosen beside its cell's widest void. \"HSE06, relaxed\" is no single point, but has each structure converged again in HSE06. At each charge DFT relaxed starting structures about the site. Where a first round of those gave a form of the wanted sort, with an even number of electrons, a learned potential proposed more. The lowest form of that sort was taken, which needn't be the lowest in the cell. Where hops were searched, it then settled, step by step, into any lower minimum that it reaches with its charge kept, either over less than 0.2 eV or, if that minimum is no hop away, by a way no higher than its lowest hop. The film wasn't annealed about it. The two added O stay bonded: as a molecule at 0, a superoxide at −1 and a peroxide at −2. Unlike other even forms, the molecule was relaxed with spin, as a triplet, and has to keep at least 1.4 of its spin of 2 on its own atoms. Two separate added O may lie lower, and so may the charge −4, as two oxide ions. The first starts lay within about 3.5 Å of the chosen O, and were followed wherever they relaxed to. No dispersion correction was added, which would lower a molecule's energy in the film. Its turning and rattling are treated as harmonic vibrations, which is crude in a wide void. A formation energy has the Fermi level at the same method's conduction edge, counts O from ½O₂ at rest, and has Kumagai and Oba's correction for a charge's images. A level (q/q′) is the Fermi level at which those charges' lowest forms tie. Unless they say otherwise, levels are counted from the same method's conduction edge in the perfect cell, with its atoms at rest, so a positive one is in the band. The valence edge is that cell's highest filled level, and a level under it means that the holes would rather be in the band. Two charges' forms may lie at different places, and what is calculated from both then includes the energy of that move. A site that has no such form, as one that traps nothing, has no value. Two sites that lead to one form count once. The methods share their sites, so they can agree on a difference that is only the sites' scatter. At 30 sites of ten such defects in three compositions, r²SCAN's search was repeated with up to twice the starts and other random shakes. Of their 55 forms, 51 kept their energy within 0.05 eV. The other four differed by 0.3 to 0.5 eV (20 to 35% of r²SCAN's mean gap), two each way, so a search can miss a lower form. In cells four times as large, relaxed again in r²SCAN at the lower cutoff and with no new search, 55 formation energies moved by 0.13 eV, and 39 levels by 0.12 (root mean squares; both about 9% of that gap). Those of charged added O, of two holes and of two trapped electrons moved by up to 0.5. At the same structures, 16 r²SCAN levels differed in VASP by 0.04 eV, and 47 formation energies by 0.08 (root mean squares; 3 and 6% of that gap). From each method's conduction edge, 27 two-electron levels of added O, and of N, F or Cl in an O's place, lay on average 0.60 eV higher in r²SCAN than in the RPA with G₀W₀'s edge, and 0.42 higher in HSE06 (20 and 14% of G₀W₀'s gap). DD-PBE0's and HISS's differed from the RPA's by 2 and 4% of it (root mean squares). No energy or level of this defect in an amorphous film was compared with a measurement, so those and their trends with composition are unchecked. We found no sound measured energy of a peroxide of In, Ga or Zn. In crystals, the enthalpies of making Li₂O₂, SrO₂ and BaO₂ from their metals' oxides and O₂ were compared with measured ones, at 298 K and with r²SCAN's harmonic modes. HSE06's were too high by 0.29 eV for each added O (a root mean square; 49% of their size), which misses our bar of 0.2 eV, DD-PBE0's by 49%, HISS's by 41% and r²SCAN's by 27%. HSE06's changes between metals were off by 17% of the measured changes, within our bar of 50%. HSE06's gap of amorphous InGaZnO₄ is 21% under measured ones, and DD-PBE0's and HISS's are 8 to 9% over."], "members": [{"member": "In:Ga:Zn = 5:0:1, cooled at 30 K/ps", "note": "Over 6 of 7 sites, with a standard error of about 0.08. Hops were searched at 7 sites, which lets a form settle lower.", "r²SCAN": -0.01, "HSE06": -0.16, "DD-PBE0": -0.44, "HISS": -0.64, "HSE06, relaxed": -0.18}, {"member": "In:Ga:Zn = 4:1:1, cooled at 10 K/ps", "note": "Over 6 of 7 sites, with a standard error of about 0.08. Hops were searched at 7 sites, which lets a form settle lower.", "r²SCAN": -0.26, "HSE06": -0.45, "DD-PBE0": -0.79, "HISS": -0.94, "HSE06, relaxed": -0.49}, {"member": "In:Ga:Zn = 3:2:1, cooled at 10 K/ps", "note": "Over 7 of 8 sites, with a standard error of about 0.09. Hops were searched at 8 sites, which lets a form settle lower.", "r²SCAN": -0.27, "HSE06": -0.45, "DD-PBE0": -0.83, "HISS": -0.91, "HSE06, relaxed": -0.5}, {"member": "In:Ga:Zn = 2:3:1, cooled at 10 K/ps", "note": "Over 7 of 8 sites, with a standard error of about 0.06. Hops were searched at 8 sites, which lets a form settle lower.", "r²SCAN": -0.46, "HSE06": -0.67, "DD-PBE0": -1.11, "HISS": -1.12, "HSE06, relaxed": -0.71}, {"member": "In:Ga:Zn = 1:4:1, cooled at 10 K/ps", "note": "Over 8 of 8 sites, with a standard error of about 0.08. Hops were searched at 8 sites, which lets a form settle lower.", "r²SCAN": -0.56, "HSE06": -0.77, "DD-PBE0": -1.25, "HISS": -1.19, "HSE06, relaxed": -0.8}, {"member": "In:Ga:Zn = 0:5:1, cooled at 10 K/ps", "note": "Over 8 of 8 sites, with a standard error of about 0.04. Hops were searched at 8 sites, which lets a form settle lower.", "r²SCAN": -0.74, "HSE06": -1.0, "DD-PBE0": -1.54, "HISS": -1.42, "HSE06, relaxed": -1.02}], "agreement": {"margin": 0.13, "all methods": {"on_each_member's_sign": {"agree": 5, "disagree": 0, "too_close_to_tell": 1}, "on_each_pair's_order": {"agree": 13, "disagree": 0, "too_close_to_tell": 2}}, "HSE06 against r²SCAN": {"on_each_member's_sign": {"agree": 5, "disagree": 0, "too_close_to_tell": 1}, "on_each_pair's_order": {"agree": 13, "disagree": 0, "too_close_to_tell": 2}, "mean_difference": -0.2, "mean_absolute_difference_as_percent_of_the_mean_size": 52.2, "mean_absolute_difference_in_changes_between_members_as_percent_of_their_mean_size": 13.9}, "DD-PBE0 against r²SCAN": {"on_each_member's_sign": {"agree": 5, "disagree": 0, "too_close_to_tell": 1}, "on_each_pair's_order": {"agree": 13, "disagree": 0, "too_close_to_tell": 2}, "mean_difference": -0.61, "mean_absolute_difference_as_percent_of_the_mean_size": 159.1, "mean_absolute_difference_in_changes_between_members_as_percent_of_their_mean_size": 51.1}, "HISS against r²SCAN": {"on_each_member's_sign": {"agree": 5, "disagree": 0, "too_close_to_tell": 1}, "on_each_pair's_order": {"agree": 13, "disagree": 0, "too_close_to_tell": 2}, "mean_difference": -0.653, "mean_absolute_difference_as_percent_of_the_mean_size": 170.4, "mean_absolute_difference_in_changes_between_members_as_percent_of_their_mean_size": 8.9}, "HSE06, relaxed against r²SCAN": {"on_each_member's_sign": {"agree": 5, "disagree": 0, "too_close_to_tell": 1}, "on_each_pair's_order": {"agree": 13, "disagree": 0, "too_close_to_tell": 2}, "mean_difference": -0.233, "mean_absolute_difference_as_percent_of_the_mean_size": 60.9, "mean_absolute_difference_in_changes_between_members_as_percent_of_their_mean_size": 13.1}}}, {"quantity": "the mean over sites of the level (0/−1) from the conduction edge, in eV", "methods_and_checks": ["Plane-wave PAW DFT in our DFT code, in periodic amorphous cells of about 72 metal atoms that a learned potential quenched and r²SCAN relaxed. r²SCAN found the structures, and the hybrids are single points there. DD-PBE0 has 1/ε∞ of exact exchange, and HISS is a double range-separated hybrid. Each site is an O that was chosen beside its cell's widest void. \"HSE06, relaxed\" is no single point, but has each structure converged again in HSE06. At each charge DFT relaxed starting structures about the site. Where a first round of those gave a form of the wanted sort, with an even number of electrons, a learned potential proposed more. The lowest form of that sort was taken, which needn't be the lowest in the cell. Where hops were searched, it then settled, step by step, into any lower minimum that it reaches with its charge kept, either over less than 0.2 eV or, if that minimum is no hop away, by a way no higher than its lowest hop. The film wasn't annealed about it. The two added O stay bonded: as a molecule at 0, a superoxide at −1 and a peroxide at −2. Unlike other even forms, the molecule was relaxed with spin, as a triplet, and has to keep at least 1.4 of its spin of 2 on its own atoms. Two separate added O may lie lower, and so may the charge −4, as two oxide ions. The first starts lay within about 3.5 Å of the chosen O, and were followed wherever they relaxed to. No dispersion correction was added, which would lower a molecule's energy in the film. Its turning and rattling are treated as harmonic vibrations, which is crude in a wide void. A formation energy has the Fermi level at the same method's conduction edge, counts O from ½O₂ at rest, and has Kumagai and Oba's correction for a charge's images. A level (q/q′) is the Fermi level at which those charges' lowest forms tie. Unless they say otherwise, levels are counted from the same method's conduction edge in the perfect cell, with its atoms at rest, so a positive one is in the band. The valence edge is that cell's highest filled level, and a level under it means that the holes would rather be in the band. Two charges' forms may lie at different places, and what is calculated from both then includes the energy of that move. A site that has no such form, as one that traps nothing, has no value. Two sites that lead to one form count once. The methods share their sites, so they can agree on a difference that is only the sites' scatter. At 30 sites of ten such defects in three compositions, r²SCAN's search was repeated with up to twice the starts and other random shakes. Of their 55 forms, 51 kept their energy within 0.05 eV. The other four differed by 0.3 to 0.5 eV (20 to 35% of r²SCAN's mean gap), two each way, so a search can miss a lower form. In cells four times as large, relaxed again in r²SCAN at the lower cutoff and with no new search, 55 formation energies moved by 0.13 eV, and 39 levels by 0.12 (root mean squares; both about 9% of that gap). Those of charged added O, of two holes and of two trapped electrons moved by up to 0.5. At the same structures, 16 r²SCAN levels differed in VASP by 0.04 eV, and 47 formation energies by 0.08 (root mean squares; 3 and 6% of that gap). From each method's conduction edge, 27 two-electron levels of added O, and of N, F or Cl in an O's place, lay on average 0.60 eV higher in r²SCAN than in the RPA with G₀W₀'s edge, and 0.42 higher in HSE06 (20 and 14% of G₀W₀'s gap). DD-PBE0's and HISS's differed from the RPA's by 2 and 4% of it (root mean squares). No energy or level of this defect in an amorphous film was compared with a measurement, so those and their trends with composition are unchecked. We found no sound measured energy of a peroxide of In, Ga or Zn. In crystals, the enthalpies of making Li₂O₂, SrO₂ and BaO₂ from their metals' oxides and O₂ were compared with measured ones, at 298 K and with r²SCAN's harmonic modes. HSE06's were too high by 0.29 eV for each added O (a root mean square; 49% of their size), which misses our bar of 0.2 eV, DD-PBE0's by 49%, HISS's by 41% and r²SCAN's by 27%. HSE06's changes between metals were off by 17% of the measured changes, within our bar of 50%. HSE06's gap of amorphous InGaZnO₄ is 21% under measured ones, and DD-PBE0's and HISS's are 8 to 9% over."], "members": [{"member": "In:Ga:Zn = 5:0:1, cooled at 30 K/ps", "note": "Over 7 of 7 sites, with a standard error of about 0.10. Hops were searched at 7 sites, which lets a form settle lower.", "r²SCAN": -0.19, "HSE06": -0.41, "DD-PBE0": -0.69, "HISS": -0.94, "HSE06, relaxed": -0.43}, {"member": "In:Ga:Zn = 4:1:1, cooled at 10 K/ps", "note": "Over 6 of 7 sites, with a standard error of about 0.08. Hops were searched at 7 sites, which lets a form settle lower.", "r²SCAN": -0.34, "HSE06": -0.56, "DD-PBE0": -0.89, "HISS": -1.1, "HSE06, relaxed": -0.6}, {"member": "In:Ga:Zn = 3:2:1, cooled at 10 K/ps", "note": "Over 7 of 8 sites, with a standard error of about 0.15. Hops were searched at 8 sites, which lets a form settle lower.", "r²SCAN": -0.37, "HSE06": -0.59, "DD-PBE0": -0.96, "HISS": -1.08, "HSE06, relaxed": -0.64}, {"member": "In:Ga:Zn = 2:3:1, cooled at 10 K/ps", "note": "Over 7 of 8 sites, with a standard error of about 0.08. Hops were searched at 8 sites, which lets a form settle lower.", "r²SCAN": -0.38, "HSE06": -0.6, "DD-PBE0": -1.05, "HISS": -1.12, "HSE06, relaxed": -0.65}, {"member": "In:Ga:Zn = 1:4:1, cooled at 10 K/ps", "note": "Over 8 of 8 sites, with a standard error of about 0.13. Hops were searched at 8 sites, which lets a form settle lower.", "r²SCAN": -0.58, "HSE06": -0.84, "DD-PBE0": -1.32, "HISS": -1.31, "HSE06, relaxed": -0.86}, {"member": "In:Ga:Zn = 0:5:1, cooled at 10 K/ps", "note": "Over 8 of 8 sites, with a standard error of about 0.08. Hops were searched at 8 sites, which lets a form settle lower.", "r²SCAN": -0.82, "HSE06": -1.12, "DD-PBE0": -1.66, "HISS": -1.57, "HSE06, relaxed": -1.14}], "agreement": {"margin": 0.21, "all methods": {"on_each_member's_sign": {"agree": 5, "disagree": 0, "too_close_to_tell": 1}, "on_each_pair's_order": {"agree": 6, "disagree": 0, "too_close_to_tell": 9}}, "HSE06 against r²SCAN": {"on_each_member's_sign": {"agree": 5, "disagree": 0, "too_close_to_tell": 1}, "on_each_pair's_order": {"agree": 7, "disagree": 0, "too_close_to_tell": 8}, "mean_difference": -0.24, "mean_absolute_difference_as_percent_of_the_mean_size": 53.7, "mean_absolute_difference_in_changes_between_members_as_percent_of_their_mean_size": 13.4}, "DD-PBE0 against r²SCAN": {"on_each_member's_sign": {"agree": 5, "disagree": 0, "too_close_to_tell": 1}, "on_each_pair's_order": {"agree": 7, "disagree": 0, "too_close_to_tell": 8}, "mean_difference": -0.648, "mean_absolute_difference_as_percent_of_the_mean_size": 145.1, "mean_absolute_difference_in_changes_between_members_as_percent_of_their_mean_size": 60.6}, "HISS against r²SCAN": {"on_each_member's_sign": {"agree": 5, "disagree": 0, "too_close_to_tell": 1}, "on_each_pair's_order": {"agree": 6, "disagree": 0, "too_close_to_tell": 9}, "mean_difference": -0.74, "mean_absolute_difference_as_percent_of_the_mean_size": 165.7, "mean_absolute_difference_in_changes_between_members_as_percent_of_their_mean_size": 8.2}, "HSE06, relaxed against r²SCAN": {"on_each_member's_sign": {"agree": 5, "disagree": 0, "too_close_to_tell": 1}, "on_each_pair's_order": {"agree": 7, "disagree": 0, "too_close_to_tell": 8}, "mean_difference": -0.273, "mean_absolute_difference_as_percent_of_the_mean_size": 61.2, "mean_absolute_difference_in_changes_between_members_as_percent_of_their_mean_size": 11.9}}}, {"quantity": "the mean over sites of the level (−1/−2) from the conduction edge, in eV", "methods_and_checks": ["Plane-wave PAW DFT in our DFT code, in periodic amorphous cells of about 72 metal atoms that a learned potential quenched and r²SCAN relaxed. r²SCAN found the structures, and the hybrids are single points there. DD-PBE0 has 1/ε∞ of exact exchange, and HISS is a double range-separated hybrid. Each site is an O that was chosen beside its cell's widest void. \"HSE06, relaxed\" is no single point, but has each structure converged again in HSE06. At each charge DFT relaxed starting structures about the site. Where a first round of those gave a form of the wanted sort, with an even number of electrons, a learned potential proposed more. The lowest form of that sort was taken, which needn't be the lowest in the cell. Where hops were searched, it then settled, step by step, into any lower minimum that it reaches with its charge kept, either over less than 0.2 eV or, if that minimum is no hop away, by a way no higher than its lowest hop. The film wasn't annealed about it. The two added O stay bonded: as a molecule at 0, a superoxide at −1 and a peroxide at −2. Unlike other even forms, the molecule was relaxed with spin, as a triplet, and has to keep at least 1.4 of its spin of 2 on its own atoms. Two separate added O may lie lower, and so may the charge −4, as two oxide ions. The first starts lay within about 3.5 Å of the chosen O, and were followed wherever they relaxed to. No dispersion correction was added, which would lower a molecule's energy in the film. Its turning and rattling are treated as harmonic vibrations, which is crude in a wide void. A formation energy has the Fermi level at the same method's conduction edge, counts O from ½O₂ at rest, and has Kumagai and Oba's correction for a charge's images. A level (q/q′) is the Fermi level at which those charges' lowest forms tie. Unless they say otherwise, levels are counted from the same method's conduction edge in the perfect cell, with its atoms at rest, so a positive one is in the band. The valence edge is that cell's highest filled level, and a level under it means that the holes would rather be in the band. Two charges' forms may lie at different places, and what is calculated from both then includes the energy of that move. A site that has no such form, as one that traps nothing, has no value. Two sites that lead to one form count once. The methods share their sites, so they can agree on a difference that is only the sites' scatter. At 30 sites of ten such defects in three compositions, r²SCAN's search was repeated with up to twice the starts and other random shakes. Of their 55 forms, 51 kept their energy within 0.05 eV. The other four differed by 0.3 to 0.5 eV (20 to 35% of r²SCAN's mean gap), two each way, so a search can miss a lower form. In cells four times as large, relaxed again in r²SCAN at the lower cutoff and with no new search, 55 formation energies moved by 0.13 eV, and 39 levels by 0.12 (root mean squares; both about 9% of that gap). Those of charged added O, of two holes and of two trapped electrons moved by up to 0.5. At the same structures, 16 r²SCAN levels differed in VASP by 0.04 eV, and 47 formation energies by 0.08 (root mean squares; 3 and 6% of that gap). From each method's conduction edge, 27 two-electron levels of added O, and of N, F or Cl in an O's place, lay on average 0.60 eV higher in r²SCAN than in the RPA with G₀W₀'s edge, and 0.42 higher in HSE06 (20 and 14% of G₀W₀'s gap). DD-PBE0's and HISS's differed from the RPA's by 2 and 4% of it (root mean squares). No energy or level of this defect in an amorphous film was compared with a measurement, so those and their trends with composition are unchecked. We found no sound measured energy of a peroxide of In, Ga or Zn. In crystals, the enthalpies of making Li₂O₂, SrO₂ and BaO₂ from their metals' oxides and O₂ were compared with measured ones, at 298 K and with r²SCAN's harmonic modes. HSE06's were too high by 0.29 eV for each added O (a root mean square; 49% of their size), which misses our bar of 0.2 eV, DD-PBE0's by 49%, HISS's by 41% and r²SCAN's by 27%. HSE06's changes between metals were off by 17% of the measured changes, within our bar of 50%. HSE06's gap of amorphous InGaZnO₄ is 21% under measured ones, and DD-PBE0's and HISS's are 8 to 9% over."], "members": [{"member": "In:Ga:Zn = 5:0:1, cooled at 30 K/ps", "note": "Over 6 of 7 sites, with a standard error of about 0.11. Hops were searched at 7 sites, which lets a form settle lower.", "r²SCAN": 0.15, "HSE06": 0.07, "DD-PBE0": -0.22, "HISS": -0.36, "HSE06, relaxed": 0.03}, {"member": "In:Ga:Zn = 4:1:1, cooled at 10 K/ps", "note": "Over 6 of 7 sites, with a standard error of about 0.14. Hops were searched at 7 sites, which lets a form settle lower.", "r²SCAN": -0.18, "HSE06": -0.35, "DD-PBE0": -0.68, "HISS": -0.78, "HSE06, relaxed": -0.39}, {"member": "In:Ga:Zn = 3:2:1, cooled at 10 K/ps", "note": "Over 8 of 8 sites, with a standard error of about 0.08. Hops were searched at 8 sites, which lets a form settle lower.", "r²SCAN": -0.18, "HSE06": -0.34, "DD-PBE0": -0.7, "HISS": -0.77, "HSE06, relaxed": -0.38}, {"member": "In:Ga:Zn = 2:3:1, cooled at 10 K/ps", "note": "Over 8 of 8 sites, with a standard error of about 0.09. Hops were searched at 8 sites, which lets a form settle lower.", "r²SCAN": -0.52, "HSE06": -0.72, "DD-PBE0": -1.14, "HISS": -1.11, "HSE06, relaxed": -0.75}, {"member": "In:Ga:Zn = 1:4:1, cooled at 10 K/ps", "note": "Over 8 of 8 sites, with a standard error of about 0.10. Hops were searched at 8 sites, which lets a form settle lower.", "r²SCAN": -0.53, "HSE06": -0.71, "DD-PBE0": -1.17, "HISS": -1.08, "HSE06, relaxed": -0.74}, {"member": "In:Ga:Zn = 0:5:1, cooled at 10 K/ps", "note": "Over 8 of 8 sites, with a standard error of about 0.05. Hops were searched at 8 sites, which lets a form settle lower.", "r²SCAN": -0.65, "HSE06": -0.89, "DD-PBE0": -1.42, "HISS": -1.27, "HSE06, relaxed": -0.91}], "agreement": {"margin": 0.2, "all methods": {"on_each_member's_sign": {"agree": 3, "disagree": 0, "too_close_to_tell": 3}, "on_each_pair's_order": {"agree": 11, "disagree": 0, "too_close_to_tell": 4}}, "HSE06 against r²SCAN": {"on_each_member's_sign": {"agree": 3, "disagree": 0, "too_close_to_tell": 3}, "on_each_pair's_order": {"agree": 11, "disagree": 0, "too_close_to_tell": 4}, "mean_difference": -0.172, "mean_absolute_difference_as_percent_of_the_mean_size": 46.6, "mean_absolute_difference_in_changes_between_members_as_percent_of_their_mean_size": 17.3}, "DD-PBE0 against r²SCAN": {"on_each_member's_sign": {"agree": 3, "disagree": 0, "too_close_to_tell": 3}, "on_each_pair's_order": {"agree": 11, "disagree": 0, "too_close_to_tell": 4}, "mean_difference": -0.57, "mean_absolute_difference_as_percent_of_the_mean_size": 154.8, "mean_absolute_difference_in_changes_between_members_as_percent_of_their_mean_size": 46.8}, "HISS against r²SCAN": {"on_each_member's_sign": {"agree": 3, "disagree": 0, "too_close_to_tell": 3}, "on_each_pair's_order": {"agree": 11, "disagree": 0, "too_close_to_tell": 4}, "mean_difference": -0.577, "mean_absolute_difference_as_percent_of_the_mean_size": 156.6, "mean_absolute_difference_in_changes_between_members_as_percent_of_their_mean_size": 13.0}, "HSE06, relaxed against r²SCAN": {"on_each_member's_sign": {"agree": 3, "disagree": 0, "too_close_to_tell": 3}, "on_each_pair's_order": {"agree": 11, "disagree": 0, "too_close_to_tell": 4}, "mean_difference": -0.205, "mean_absolute_difference_as_percent_of_the_mean_size": 55.7, "mean_absolute_difference_in_changes_between_members_as_percent_of_their_mean_size": 14.7}}}, {"quantity": "the mean over sites of the correlation energy U, which is the second electron's level less the first's, in eV"}, {"quantity": "the mean over sites of the formation energy at charge 0, in eV", "methods_and_checks": ["Plane-wave PAW DFT in our DFT code, in periodic amorphous cells of about 72 metal atoms that a learned potential quenched and r²SCAN relaxed. r²SCAN found the structures, and the hybrids are single points there. DD-PBE0 has 1/ε∞ of exact exchange, and HISS is a double range-separated hybrid. Each site is an O that was chosen beside its cell's widest void. \"HSE06, relaxed\" is no single point, but has each structure converged again in HSE06. At each charge DFT relaxed starting structures about the site. Where a first round of those gave a form of the wanted sort, with an even number of electrons, a learned potential proposed more. The lowest form of that sort was taken, which needn't be the lowest in the cell. Where hops were searched, it then settled, step by step, into any lower minimum that it reaches with its charge kept, either over less than 0.2 eV or, if that minimum is no hop away, by a way no higher than its lowest hop. The film wasn't annealed about it. The two added O stay bonded: as a molecule at 0, a superoxide at −1 and a peroxide at −2. Unlike other even forms, the molecule was relaxed with spin, as a triplet, and has to keep at least 1.4 of its spin of 2 on its own atoms. Two separate added O may lie lower, and so may the charge −4, as two oxide ions. The first starts lay within about 3.5 Å of the chosen O, and were followed wherever they relaxed to. No dispersion correction was added, which would lower a molecule's energy in the film. Its turning and rattling are treated as harmonic vibrations, which is crude in a wide void. A formation energy has the Fermi level at the same method's conduction edge, counts O from ½O₂ at rest, and has Kumagai and Oba's correction for a charge's images. A level (q/q′) is the Fermi level at which those charges' lowest forms tie. Unless they say otherwise, levels are counted from the same method's conduction edge in the perfect cell, with its atoms at rest, so a positive one is in the band. The valence edge is that cell's highest filled level, and a level under it means that the holes would rather be in the band. Two charges' forms may lie at different places, and what is calculated from both then includes the energy of that move. A site that has no such form, as one that traps nothing, has no value. Two sites that lead to one form count once. The methods share their sites, so they can agree on a difference that is only the sites' scatter. At 30 sites of ten such defects in three compositions, r²SCAN's search was repeated with up to twice the starts and other random shakes. Of their 55 forms, 51 kept their energy within 0.05 eV. The other four differed by 0.3 to 0.5 eV (20 to 35% of r²SCAN's mean gap), two each way, so a search can miss a lower form. In cells four times as large, relaxed again in r²SCAN at the lower cutoff and with no new search, 55 formation energies moved by 0.13 eV, and 39 levels by 0.12 (root mean squares; both about 9% of that gap). Those of charged added O, of two holes and of two trapped electrons moved by up to 0.5. At the same structures, 16 r²SCAN levels differed in VASP by 0.04 eV, and 47 formation energies by 0.08 (root mean squares; 3 and 6% of that gap). From each method's conduction edge, 27 two-electron levels of added O, and of N, F or Cl in an O's place, lay on average 0.60 eV higher in r²SCAN than in the RPA with G₀W₀'s edge, and 0.42 higher in HSE06 (20 and 14% of G₀W₀'s gap). DD-PBE0's and HISS's differed from the RPA's by 2 and 4% of it (root mean squares). No energy or level of this defect in an amorphous film was compared with a measurement, so those and their trends with composition are unchecked. We found no sound measured energy of a peroxide of In, Ga or Zn. In crystals, the enthalpies of making Li₂O₂, SrO₂ and BaO₂ from their metals' oxides and O₂ were compared with measured ones, at 298 K and with r²SCAN's harmonic modes. HSE06's were too high by 0.29 eV for each added O (a root mean square; 49% of their size), which misses our bar of 0.2 eV, DD-PBE0's by 49%, HISS's by 41% and r²SCAN's by 27%. HSE06's changes between metals were off by 17% of the measured changes, within our bar of 50%. HSE06's gap of amorphous InGaZnO₄ is 21% under measured ones, and DD-PBE0's and HISS's are 8 to 9% over."], "members": [{"member": "In:Ga:Zn = 5:0:1, cooled at 30 K/ps", "note": "Over 7 of 7 sites, with a standard error of about 0.10. Hops were searched at 7 sites, which lets a form settle lower.", "r²SCAN": 0.64, "HSE06": 1.1, "DD-PBE0": 1.09, "HISS": 1.02, "HSE06, relaxed": 1.06}, {"member": "In:Ga:Zn = 4:1:1, cooled at 10 K/ps", "note": "Over 6 of 7 sites, with a standard error of about 0.12. Hops were searched at 7 sites, which lets a form settle lower.", "r²SCAN": 0.65, "HSE06": 1.1, "DD-PBE0": 1.09, "HISS": 1.0, "HSE06, relaxed": 1.08}, {"member": "In:Ga:Zn = 3:2:1, cooled at 10 K/ps", "note": "Over 7 of 8 sites, with a standard error of about 0.14. Hops were searched at 8 sites, which lets a form settle lower.", "r²SCAN": 0.76, "HSE06": 1.21, "DD-PBE0": 1.19, "HISS": 1.12, "HSE06, relaxed": 1.2}, {"member": "In:Ga:Zn = 2:3:1, cooled at 10 K/ps", "note": "Over 7 of 8 sites, with a standard error of about 0.15. Hops were searched at 8 sites, which lets a form settle lower.", "r²SCAN": 0.6, "HSE06": 1.04, "DD-PBE0": 1.03, "HISS": 1.0, "HSE06, relaxed": 1.03}, {"member": "In:Ga:Zn = 1:4:1, cooled at 10 K/ps", "note": "Over 8 of 8 sites, with a standard error of about 0.14. Hops were searched at 8 sites, which lets a form settle lower.", "r²SCAN": 0.78, "HSE06": 1.23, "DD-PBE0": 1.21, "HISS": 1.17, "HSE06, relaxed": 1.22}, {"member": "In:Ga:Zn = 0:5:1, cooled at 10 K/ps", "note": "Over 8 of 8 sites, with a standard error of about 0.09. Hops were searched at 8 sites, which lets a form settle lower.", "r²SCAN": 0.74, "HSE06": 1.18, "DD-PBE0": 1.14, "HISS": 1.08, "HSE06, relaxed": 1.17}], "agreement": {"margin": 0.21, "all methods": {"on_each_member's_sign": {"agree": 6, "disagree": 0}, "on_each_pair's_order": {"agree": 0, "disagree": 0, "too_close_to_tell": 15}}, "HSE06 against r²SCAN": {"on_each_member's_sign": {"agree": 6, "disagree": 0}, "on_each_pair's_order": {"agree": 0, "disagree": 0, "too_close_to_tell": 15}, "mean_difference": 0.448, "mean_absolute_difference_as_percent_of_the_mean_size": 64.5, "mean_absolute_difference_in_changes_between_members_as_percent_of_their_mean_size": null}, "DD-PBE0 against r²SCAN": {"on_each_member's_sign": {"agree": 6, "disagree": 0}, "on_each_pair's_order": {"agree": 0, "disagree": 0, "too_close_to_tell": 15}, "mean_difference": 0.43, "mean_absolute_difference_as_percent_of_the_mean_size": 61.9, "mean_absolute_difference_in_changes_between_members_as_percent_of_their_mean_size": null}, "HISS against r²SCAN": {"on_each_member's_sign": {"agree": 6, "disagree": 0}, "on_each_pair's_order": {"agree": 0, "disagree": 0, "too_close_to_tell": 15}, "mean_difference": 0.37, "mean_absolute_difference_as_percent_of_the_mean_size": 53.2, "mean_absolute_difference_in_changes_between_members_as_percent_of_their_mean_size": null}, "HSE06, relaxed against r²SCAN": {"on_each_member's_sign": {"agree": 6, "disagree": 0}, "on_each_pair's_order": {"agree": 0, "disagree": 0, "too_close_to_tell": 15}, "mean_difference": 0.432, "mean_absolute_difference_as_percent_of_the_mean_size": 62.1, "mean_absolute_difference_in_changes_between_members_as_percent_of_their_mean_size": null}}}, {"quantity": "the mean over sites of the formation energy at charge −1, in eV", "methods_and_checks": ["Plane-wave PAW DFT in our DFT code, in periodic amorphous cells of about 72 metal atoms that a learned potential quenched and r²SCAN relaxed. r²SCAN found the structures, and the hybrids are single points there. DD-PBE0 has 1/ε∞ of exact exchange, and HISS is a double range-separated hybrid. Each site is an O that was chosen beside its cell's widest void. \"HSE06, relaxed\" is no single point, but has each structure converged again in HSE06. At each charge DFT relaxed starting structures about the site. Where a first round of those gave a form of the wanted sort, with an even number of electrons, a learned potential proposed more. The lowest form of that sort was taken, which needn't be the lowest in the cell. Where hops were searched, it then settled, step by step, into any lower minimum that it reaches with its charge kept, either over less than 0.2 eV or, if that minimum is no hop away, by a way no higher than its lowest hop. The film wasn't annealed about it. The two added O stay bonded: as a molecule at 0, a superoxide at −1 and a peroxide at −2. Unlike other even forms, the molecule was relaxed with spin, as a triplet, and has to keep at least 1.4 of its spin of 2 on its own atoms. Two separate added O may lie lower, and so may the charge −4, as two oxide ions. The first starts lay within about 3.5 Å of the chosen O, and were followed wherever they relaxed to. No dispersion correction was added, which would lower a molecule's energy in the film. Its turning and rattling are treated as harmonic vibrations, which is crude in a wide void. A formation energy has the Fermi level at the same method's conduction edge, counts O from ½O₂ at rest, and has Kumagai and Oba's correction for a charge's images. A level (q/q′) is the Fermi level at which those charges' lowest forms tie. Unless they say otherwise, levels are counted from the same method's conduction edge in the perfect cell, with its atoms at rest, so a positive one is in the band. The valence edge is that cell's highest filled level, and a level under it means that the holes would rather be in the band. Two charges' forms may lie at different places, and what is calculated from both then includes the energy of that move. A site that has no such form, as one that traps nothing, has no value. Two sites that lead to one form count once. The methods share their sites, so they can agree on a difference that is only the sites' scatter. At 30 sites of ten such defects in three compositions, r²SCAN's search was repeated with up to twice the starts and other random shakes. Of their 55 forms, 51 kept their energy within 0.05 eV. The other four differed by 0.3 to 0.5 eV (20 to 35% of r²SCAN's mean gap), two each way, so a search can miss a lower form. In cells four times as large, relaxed again in r²SCAN at the lower cutoff and with no new search, 55 formation energies moved by 0.13 eV, and 39 levels by 0.12 (root mean squares; both about 9% of that gap). Those of charged added O, of two holes and of two trapped electrons moved by up to 0.5. At the same structures, 16 r²SCAN levels differed in VASP by 0.04 eV, and 47 formation energies by 0.08 (root mean squares; 3 and 6% of that gap). From each method's conduction edge, 27 two-electron levels of added O, and of N, F or Cl in an O's place, lay on average 0.60 eV higher in r²SCAN than in the RPA with G₀W₀'s edge, and 0.42 higher in HSE06 (20 and 14% of G₀W₀'s gap). DD-PBE0's and HISS's differed from the RPA's by 2 and 4% of it (root mean squares). No energy or level of this defect in an amorphous film was compared with a measurement, so those and their trends with composition are unchecked. We found no sound measured energy of a peroxide of In, Ga or Zn. In crystals, the enthalpies of making Li₂O₂, SrO₂ and BaO₂ from their metals' oxides and O₂ were compared with measured ones, at 298 K and with r²SCAN's harmonic modes. HSE06's were too high by 0.29 eV for each added O (a root mean square; 49% of their size), which misses our bar of 0.2 eV, DD-PBE0's by 49%, HISS's by 41% and r²SCAN's by 27%. HSE06's changes between metals were off by 17% of the measured changes, within our bar of 50%. HSE06's gap of amorphous InGaZnO₄ is 21% under measured ones, and DD-PBE0's and HISS's are 8 to 9% over."], "members": [{"member": "In:Ga:Zn = 5:0:1, cooled at 30 K/ps", "note": "Over 7 of 7 sites, with a standard error of about 0.14. Hops were searched at 7 sites, which lets a form settle lower.", "r²SCAN": 0.46, "HSE06": 0.7, "DD-PBE0": 0.4, "HISS": 0.08, "HSE06, relaxed": 0.63}, {"member": "In:Ga:Zn = 4:1:1, cooled at 10 K/ps", "note": "Over 6 of 7 sites, with a standard error of about 0.14. Hops were searched at 7 sites, which lets a form settle lower.", "r²SCAN": 0.31, "HSE06": 0.55, "DD-PBE0": 0.19, "HISS": -0.1, "HSE06, relaxed": 0.49}, {"member": "In:Ga:Zn = 3:2:1, cooled at 10 K/ps", "note": "Over 8 of 8 sites, with a standard error of about 0.10. Hops were searched at 8 sites, which lets a form settle lower.", "r²SCAN": 0.38, "HSE06": 0.62, "DD-PBE0": 0.23, "HISS": 0.05, "HSE06, relaxed": 0.56}, {"member": "In:Ga:Zn = 2:3:1, cooled at 10 K/ps", "note": "Over 8 of 8 sites, with a standard error of about 0.13. Hops were searched at 8 sites, which lets a form settle lower.", "r²SCAN": 0.25, "HSE06": 0.47, "DD-PBE0": 0.01, "HISS": -0.09, "HSE06, relaxed": 0.41}, {"member": "In:Ga:Zn = 1:4:1, cooled at 10 K/ps", "note": "Over 8 of 8 sites, with a standard error of about 0.13. Hops were searched at 8 sites, which lets a form settle lower.", "r²SCAN": 0.2, "HSE06": 0.39, "DD-PBE0": -0.11, "HISS": -0.14, "HSE06, relaxed": 0.36}, {"member": "In:Ga:Zn = 0:5:1, cooled at 10 K/ps", "note": "Over 8 of 8 sites, with a standard error of about 0.13. Hops were searched at 8 sites, which lets a form settle lower.", "r²SCAN": -0.08, "HSE06": 0.06, "DD-PBE0": -0.52, "HISS": -0.49, "HSE06, relaxed": 0.03}], "agreement": {"margin": 0.2, "all methods": {"on_each_member's_sign": {"agree": 0, "disagree": 0, "too_close_to_tell": 6}, "on_each_pair's_order": {"agree": 6, "disagree": 0, "too_close_to_tell": 9}}, "HSE06 against r²SCAN": {"on_each_member's_sign": {"agree": 4, "disagree": 0, "too_close_to_tell": 2}, "on_each_pair's_order": {"agree": 7, "disagree": 0, "too_close_to_tell": 8}, "mean_difference": 0.212, "mean_absolute_difference_as_percent_of_the_mean_size": 75.6, "mean_absolute_difference_in_changes_between_members_as_percent_of_their_mean_size": 20.3}, "DD-PBE0 against r²SCAN": {"on_each_member's_sign": {"agree": 2, "disagree": 0, "too_close_to_tell": 4}, "on_each_pair's_order": {"agree": 7, "disagree": 0, "too_close_to_tell": 8}, "mean_difference": -0.22, "mean_absolute_difference_as_percent_of_the_mean_size": 78.6, "mean_absolute_difference_in_changes_between_members_as_percent_of_their_mean_size": 77.6}, "HISS against r²SCAN": {"on_each_member's_sign": {"agree": 0, "disagree": 0, "too_close_to_tell": 6}, "on_each_pair's_order": {"agree": 6, "disagree": 0, "too_close_to_tell": 9}, "mean_difference": -0.368, "mean_absolute_difference_as_percent_of_the_mean_size": 131.5, "mean_absolute_difference_in_changes_between_members_as_percent_of_their_mean_size": 19.7}, "HSE06, relaxed against r²SCAN": {"on_each_member's_sign": {"agree": 4, "disagree": 0, "too_close_to_tell": 2}, "on_each_pair's_order": {"agree": 7, "disagree": 0, "too_close_to_tell": 8}, "mean_difference": 0.16, "mean_absolute_difference_as_percent_of_the_mean_size": 57.1, "mean_absolute_difference_in_changes_between_members_as_percent_of_their_mean_size": 12.7}}}, {"quantity": "the mean over sites of the formation energy at charge −2, in eV", "methods_and_checks": ["Plane-wave PAW DFT in our DFT code, in periodic amorphous cells of about 72 metal atoms that a learned potential quenched and r²SCAN relaxed. r²SCAN found the structures, and the hybrids are single points there. DD-PBE0 has 1/ε∞ of exact exchange, and HISS is a double range-separated hybrid. Each site is an O that was chosen beside its cell's widest void. \"HSE06, relaxed\" is no single point, but has each structure converged again in HSE06. At each charge DFT relaxed starting structures about the site. Where a first round of those gave a form of the wanted sort, with an even number of electrons, a learned potential proposed more. The lowest form of that sort was taken, which needn't be the lowest in the cell. Where hops were searched, it then settled, step by step, into any lower minimum that it reaches with its charge kept, either over less than 0.2 eV or, if that minimum is no hop away, by a way no higher than its lowest hop. The film wasn't annealed about it. The two added O stay bonded: as a molecule at 0, a superoxide at −1 and a peroxide at −2. Unlike other even forms, the molecule was relaxed with spin, as a triplet, and has to keep at least 1.4 of its spin of 2 on its own atoms. Two separate added O may lie lower, and so may the charge −4, as two oxide ions. The first starts lay within about 3.5 Å of the chosen O, and were followed wherever they relaxed to. No dispersion correction was added, which would lower a molecule's energy in the film. Its turning and rattling are treated as harmonic vibrations, which is crude in a wide void. A formation energy has the Fermi level at the same method's conduction edge, counts O from ½O₂ at rest, and has Kumagai and Oba's correction for a charge's images. A level (q/q′) is the Fermi level at which those charges' lowest forms tie. Unless they say otherwise, levels are counted from the same method's conduction edge in the perfect cell, with its atoms at rest, so a positive one is in the band. The valence edge is that cell's highest filled level, and a level under it means that the holes would rather be in the band. Two charges' forms may lie at different places, and what is calculated from both then includes the energy of that move. A site that has no such form, as one that traps nothing, has no value. Two sites that lead to one form count once. The methods share their sites, so they can agree on a difference that is only the sites' scatter. At 30 sites of ten such defects in three compositions, r²SCAN's search was repeated with up to twice the starts and other random shakes. Of their 55 forms, 51 kept their energy within 0.05 eV. The other four differed by 0.3 to 0.5 eV (20 to 35% of r²SCAN's mean gap), two each way, so a search can miss a lower form. In cells four times as large, relaxed again in r²SCAN at the lower cutoff and with no new search, 55 formation energies moved by 0.13 eV, and 39 levels by 0.12 (root mean squares; both about 9% of that gap). Those of charged added O, of two holes and of two trapped electrons moved by up to 0.5. At the same structures, 16 r²SCAN levels differed in VASP by 0.04 eV, and 47 formation energies by 0.08 (root mean squares; 3 and 6% of that gap). From each method's conduction edge, 27 two-electron levels of added O, and of N, F or Cl in an O's place, lay on average 0.60 eV higher in r²SCAN than in the RPA with G₀W₀'s edge, and 0.42 higher in HSE06 (20 and 14% of G₀W₀'s gap). DD-PBE0's and HISS's differed from the RPA's by 2 and 4% of it (root mean squares). No energy or level of this defect in an amorphous film was compared with a measurement, so those and their trends with composition are unchecked. We found no sound measured energy of a peroxide of In, Ga or Zn. In crystals, the enthalpies of making Li₂O₂, SrO₂ and BaO₂ from their metals' oxides and O₂ were compared with measured ones, at 298 K and with r²SCAN's harmonic modes. HSE06's were too high by 0.29 eV for each added O (a root mean square; 49% of their size), which misses our bar of 0.2 eV, DD-PBE0's by 49%, HISS's by 41% and r²SCAN's by 27%. HSE06's changes between metals were off by 17% of the measured changes, within our bar of 50%. HSE06's gap of amorphous InGaZnO₄ is 21% under measured ones, and DD-PBE0's and HISS's are 8 to 9% over."], "members": [{"member": "In:Ga:Zn = 5:0:1, cooled at 30 K/ps", "note": "Over 6 of 7 sites, with a standard error of about 0.16. Hops were searched at 7 sites, which lets a form settle lower.", "r²SCAN": 0.65, "HSE06": 0.82, "DD-PBE0": 0.24, "HISS": -0.23, "HSE06, relaxed": 0.73}, {"member": "In:Ga:Zn = 4:1:1, cooled at 10 K/ps", "note": "Over 7 of 7 sites, with a standard error of about 0.11. Hops were searched at 7 sites, which lets a form settle lower.", "r²SCAN": 0.15, "HSE06": 0.21, "DD-PBE0": -0.48, "HISS": -0.89, "HSE06, relaxed": 0.11}, {"member": "In:Ga:Zn = 3:2:1, cooled at 10 K/ps", "note": "Over 8 of 8 sites, with a standard error of about 0.11. Hops were searched at 8 sites, which lets a form settle lower.", "r²SCAN": 0.2, "HSE06": 0.29, "DD-PBE0": -0.47, "HISS": -0.72, "HSE06, relaxed": 0.18}, {"member": "In:Ga:Zn = 2:3:1, cooled at 10 K/ps", "note": "Over 8 of 8 sites, with a standard error of about 0.10. Hops were searched at 8 sites, which lets a form settle lower.", "r²SCAN": -0.27, "HSE06": -0.25, "DD-PBE0": -1.13, "HISS": -1.2, "HSE06, relaxed": -0.34}, {"member": "In:Ga:Zn = 1:4:1, cooled at 10 K/ps", "note": "Over 8 of 8 sites, with a standard error of about 0.08. Hops were searched at 8 sites, which lets a form settle lower.", "r²SCAN": -0.33, "HSE06": -0.31, "DD-PBE0": -1.28, "HISS": -1.22, "HSE06, relaxed": -0.38}, {"member": "In:Ga:Zn = 0:5:1, cooled at 10 K/ps", "note": "Over 8 of 8 sites, with a standard error of about 0.11. Hops were searched at 8 sites, which lets a form settle lower.", "r²SCAN": -0.73, "HSE06": -0.83, "DD-PBE0": -1.94, "HISS": -1.76, "HSE06, relaxed": -0.88}], "agreement": {"margin": 0.23, "all methods": {"on_each_member's_sign": {"agree": 3, "disagree": 1, "too_close_to_tell": 2}, "on_each_pair's_order": {"agree": 13, "disagree": 0, "too_close_to_tell": 2}}, "HSE06 against r²SCAN": {"on_each_member's_sign": {"agree": 4, "disagree": 0, "too_close_to_tell": 2}, "on_each_pair's_order": {"agree": 13, "disagree": 0, "too_close_to_tell": 2}, "mean_difference": 0.0433, "mean_absolute_difference_as_percent_of_the_mean_size": 19.7, "mean_absolute_difference_in_changes_between_members_as_percent_of_their_mean_size": 18.0}, "DD-PBE0 against r²SCAN": {"on_each_member's_sign": {"agree": 4, "disagree": 0, "too_close_to_tell": 2}, "on_each_pair's_order": {"agree": 13, "disagree": 0, "too_close_to_tell": 2}, "mean_difference": -0.788, "mean_absolute_difference_as_percent_of_the_mean_size": 203.0, "mean_absolute_difference_in_changes_between_members_as_percent_of_their_mean_size": 57.8}, "HISS against r²SCAN": {"on_each_member's_sign": {"agree": 3, "disagree": 0, "too_close_to_tell": 3}, "on_each_pair's_order": {"agree": 13, "disagree": 0, "too_close_to_tell": 2}, "mean_difference": -0.948, "mean_absolute_difference_as_percent_of_the_mean_size": 244.2, "mean_absolute_difference_in_changes_between_members_as_percent_of_their_mean_size": 13.8}, "HSE06, relaxed against r²SCAN": {"on_each_member's_sign": {"agree": 4, "disagree": 0, "too_close_to_tell": 2}, "on_each_pair's_order": {"agree": 13, "disagree": 0, "too_close_to_tell": 2}, "mean_difference": -0.0417, "mean_absolute_difference_as_percent_of_the_mean_size": 17.6, "mean_absolute_difference_in_changes_between_members_as_percent_of_their_mean_size": 14.7}}}, {"quantity": "the mean over sites of the barrier of the lowest hop found at charge 0 (O₂ moves to another place), in eV", "methods_and_checks": ["Plane-wave PAW DFT in our DFT code, in periodic amorphous cells of about 72 metal atoms that a learned potential quenched and r²SCAN relaxed. r²SCAN found the structures, and the hybrids are single points there. DD-PBE0 has 1/ε∞ of exact exchange, and HISS is a double range-separated hybrid. Each site is an O that was chosen beside its cell's widest void. \"HSE06, relaxed\" is no single point, but has each structure converged again in HSE06. At each charge DFT relaxed starting structures about the site. Where a first round of those gave a form of the wanted sort, with an even number of electrons, a learned potential proposed more. The lowest form of that sort was taken, which needn't be the lowest in the cell. Where hops were searched, it then settled, step by step, into any lower minimum that it reaches with its charge kept, either over less than 0.2 eV or, if that minimum is no hop away, by a way no higher than its lowest hop. The film wasn't annealed about it. The two added O stay bonded: as a molecule at 0, a superoxide at −1 and a peroxide at −2. Unlike other even forms, the molecule was relaxed with spin, as a triplet, and has to keep at least 1.4 of its spin of 2 on its own atoms. Two separate added O may lie lower, and so may the charge −4, as two oxide ions. The first starts lay within about 3.5 Å of the chosen O, and were followed wherever they relaxed to. No dispersion correction was added, which would lower a molecule's energy in the film. Its turning and rattling are treated as harmonic vibrations, which is crude in a wide void. A hop moves the defect by over 1.5 Å, or changes which anions are bonded to each other. It keeps its charge all the way, and in r²SCAN has a barrier back of at least 0.15 eV. Ways on which the charge leaves for a band weren't aimed at, and don't count. A hop may only cross the void that it's in, and leaving that can take several times as much, so the lowest doesn't show how mobile it is. It starts beside its cell's widest void, so the barriers to leaving that are probably higher than those between narrower places. Only the triplet's moves to other voids were aimed at, and at most sites only to those in which the molecule has at least 1.6 of its spin. That shuts out narrow voids, and any where it shares its spin with the film's O. A way counts if it keeps 1.4 at every minimum, though it may have less at a saddle. Splitting, or bonding to the film's O as a singlet, may be easier. A hop's barrier is r²SCAN's highest saddle over the start, with no zero-point energy or correction for images. Where it has several, those within 0.1 eV of that one were tested too, and some lower ones, as where its prefactor is large. Its rate adds the waiting time over any of them that lengthens the wait by a quarter or more in some method. An untested one may still be the slowest. A rate is along that one way, and counts no time in any minimum but the start. A hop's end may fall further. A single hop may be undone, so these aren't the activation energies of diffusion. A hop is a site's lowest of its sort in r²SCAN, even where the defect would sooner ionise. A site has no value where none of that sort was converged, and may have none where its search suggests a lower one, so those that have one needn't be typical. Nor has it one in a method in which the hop is shallow, with a filled level at its start or a counted saddle over the conduction edge or within 0.3 eV of it. Of a site's hops that end with the same sort of bonds among anions, only the lowest counts, and none does where a lower way was left unjoined. Two sites that lead to one form and hop count once. The methods share their sites, so they can agree on a difference that is only the sites' scatter. At 14 sites of seven such defects in two compositions, r²SCAN's search was repeated with about twice the starts and paths. Two, of F and Cl in an O's place, found lower starts and hadn't ended. Of the others' 14 lowest barriers, eight stayed within 0.05 eV, and six fell, by 3 to 23%, so a lower hop is often missed. Converged again in cells four times as large, in r²SCAN at the lower cutoff, 13 barriers moved by 0.06 eV (root mean square; 4% of their mean), and one of them by about 20%. Another, which moves 26 atoms, didn't converge there. At the same structures, 94 r²SCAN barriers, none of them O₂'s, differed in VASP by 0.05 eV (root mean square; 4% of their mean), and the oxide ion's by 9%. Against the RPA at the same structures, 131 barriers of F, Cl, N₂ and the oxide ion differed by 8% in r²SCAN, 4% in HSE06, 5% in DD-PBE0 and 14% in HISS (root mean squares, over their mean of 1.3 eV). These defects' prefactors weren't tested, and nor was the harmonic approximation. We know of no measured barrier or rate that is surely this defect's, so these values are unchecked."], "members": [{"member": "In:Ga:Zn = 4:1:1, cooled at 10 K/ps", "note": "Over 4 of 7 sites, with a standard error of about 0.43. Those that have it needn't be typical. At 4 of them, in some method and with electrons at the conduction edge, the defect may sooner change its charge.", "r²SCAN": 1.7, "HSE06": 1.72, "DD-PBE0": 1.72, "HISS": 1.69, "HSE06, relaxed": 1.72}, {"member": "In:Ga:Zn = 3:2:1, cooled at 10 K/ps", "note": "Over 6 of 8 sites, with a standard error of about 0.13. Those that have it needn't be typical. At 6 of them, in some method and with electrons at the conduction edge, the defect may sooner change its charge.", "r²SCAN": 1.82, "HSE06": 1.93, "DD-PBE0": 1.93, "HISS": 1.98, "HSE06, relaxed": 1.91}, {"member": "In:Ga:Zn = 1:4:1, cooled at 10 K/ps", "note": "Over 7 of 8 sites, with a standard error of about 0.31. At 7 of them, in some method and with electrons at the conduction edge, the defect may sooner change its charge.", "r²SCAN": 2.14, "HSE06": 2.27, "DD-PBE0": 2.28, "HISS": 2.32, "HSE06, relaxed": 2.24}, {"member": "In:Ga:Zn = 0:5:1, cooled at 10 K/ps", "note": "Over 7 of 8 sites, with a standard error of about 0.37. At 7 of them, in some method and with electrons at the conduction edge, the defect may sooner change its charge.", "r²SCAN": 1.71, "HSE06": 1.85, "DD-PBE0": 1.89, "HISS": 1.98, "HSE06, relaxed": 1.83}], "agreement": {"margin": 0.61, "all methods": {"on_each_member's_sign": {"agree": 4, "disagree": 0}, "on_each_pair's_order": {"agree": 0, "disagree": 0, "too_close_to_tell": 6}}, "HSE06 against r²SCAN": {"on_each_member's_sign": {"agree": 4, "disagree": 0}, "on_each_pair's_order": {"agree": 0, "disagree": 0, "too_close_to_tell": 6}, "mean_difference": 0.1, "mean_absolute_difference_as_percent_of_the_mean_size": 5.4, "mean_absolute_difference_in_changes_between_members_as_percent_of_their_mean_size": null}, "DD-PBE0 against r²SCAN": {"on_each_member's_sign": {"agree": 4, "disagree": 0}, "on_each_pair's_order": {"agree": 0, "disagree": 0, "too_close_to_tell": 6}, "mean_difference": 0.112, "mean_absolute_difference_as_percent_of_the_mean_size": 6.1, "mean_absolute_difference_in_changes_between_members_as_percent_of_their_mean_size": null}, "HISS against r²SCAN": {"on_each_member's_sign": {"agree": 4, "disagree": 0}, "on_each_pair's_order": {"agree": 0, "disagree": 0, "too_close_to_tell": 6}, "mean_difference": 0.15, "mean_absolute_difference_as_percent_of_the_mean_size": 8.4, "mean_absolute_difference_in_changes_between_members_as_percent_of_their_mean_size": null}, "HSE06, relaxed against r²SCAN": {"on_each_member's_sign": {"agree": 4, "disagree": 0}, "on_each_pair's_order": {"agree": 0, "disagree": 0, "too_close_to_tell": 6}, "mean_difference": 0.0825, "mean_absolute_difference_as_percent_of_the_mean_size": 4.5, "mean_absolute_difference_in_changes_between_members_as_percent_of_their_mean_size": null}}}, {"quantity": "the mean over sites of log10 of the rate per second of the lowest hop found at charge 0 (O₂ moves to another place), at 400 °C", "methods_and_checks": ["Plane-wave PAW DFT in our DFT code, in periodic amorphous cells of about 72 metal atoms that a learned potential quenched and r²SCAN relaxed. r²SCAN found the structures, and the hybrids are single points there. DD-PBE0 has 1/ε∞ of exact exchange, and HISS is a double range-separated hybrid. Each site is an O that was chosen beside its cell's widest void. \"HSE06, relaxed\" is no single point, but has each structure converged again in HSE06. At each charge DFT relaxed starting structures about the site. Where a first round of those gave a form of the wanted sort, with an even number of electrons, a learned potential proposed more. The lowest form of that sort was taken, which needn't be the lowest in the cell. Where hops were searched, it then settled, step by step, into any lower minimum that it reaches with its charge kept, either over less than 0.2 eV or, if that minimum is no hop away, by a way no higher than its lowest hop. The film wasn't annealed about it. The two added O stay bonded: as a molecule at 0, a superoxide at −1 and a peroxide at −2. Unlike other even forms, the molecule was relaxed with spin, as a triplet, and has to keep at least 1.4 of its spin of 2 on its own atoms. Two separate added O may lie lower, and so may the charge −4, as two oxide ions. The first starts lay within about 3.5 Å of the chosen O, and were followed wherever they relaxed to. No dispersion correction was added, which would lower a molecule's energy in the film. Its turning and rattling are treated as harmonic vibrations, which is crude in a wide void. A hop moves the defect by over 1.5 Å, or changes which anions are bonded to each other. It keeps its charge all the way, and in r²SCAN has a barrier back of at least 0.15 eV. Ways on which the charge leaves for a band weren't aimed at, and don't count. A hop may only cross the void that it's in, and leaving that can take several times as much, so the lowest doesn't show how mobile it is. It starts beside its cell's widest void, so the barriers to leaving that are probably higher than those between narrower places. Only the triplet's moves to other voids were aimed at, and at most sites only to those in which the molecule has at least 1.6 of its spin. That shuts out narrow voids, and any where it shares its spin with the film's O. A way counts if it keeps 1.4 at every minimum, though it may have less at a saddle. Splitting, or bonding to the film's O as a singlet, may be easier. A hop's barrier is r²SCAN's highest saddle over the start, with no zero-point energy or correction for images. Where it has several, those within 0.1 eV of that one were tested too, and some lower ones, as where its prefactor is large. Its rate adds the waiting time over any of them that lengthens the wait by a quarter or more in some method. An untested one may still be the slowest. A rate is along that one way, and counts no time in any minimum but the start. A hop's end may fall further. A single hop may be undone, so these aren't the activation energies of diffusion. A hop is a site's lowest of its sort in r²SCAN, even where the defect would sooner ionise. A site has no value where none of that sort was converged, and may have none where its search suggests a lower one, so those that have one needn't be typical. Nor has it one in a method in which the hop is shallow, with a filled level at its start or a counted saddle over the conduction edge or within 0.3 eV of it. Of a site's hops that end with the same sort of bonds among anions, only the lowest counts, and none does where a lower way was left unjoined. Rates are from harmonic transition-state theory with quantum modes and no thermal expansion, times Skodje and Truhlar's tunnelling factor for a parabolic barrier. A prefactor is one saddle's rate divided by exp(−barrier/kT), so it includes the zero-point energy, which the barrier leaves out. Every method's rate has r²SCAN's prefactor, in which any other mode within 15 cm⁻¹ of zero counts as 15. Two sites that lead to one form and hop count once. The methods share their sites, so they can agree on a difference that is only the sites' scatter. At 14 sites of seven such defects in two compositions, r²SCAN's search was repeated with about twice the starts and paths. Two, of F and Cl in an O's place, found lower starts and hadn't ended. Of the others' 14 lowest barriers, eight stayed within 0.05 eV, and six fell, by 3 to 23%, so a lower hop is often missed. Converged again in cells four times as large, in r²SCAN at the lower cutoff, 13 barriers moved by 0.06 eV (root mean square; 4% of their mean), and one of them by about 20%. Another, which moves 26 atoms, didn't converge there. At the same structures, 94 r²SCAN barriers, none of them O₂'s, differed in VASP by 0.05 eV (root mean square; 4% of their mean), and the oxide ion's by 9%. Against the RPA at the same structures, 131 barriers of F, Cl, N₂ and the oxide ion differed by 8% in r²SCAN, 4% in HSE06, 5% in DD-PBE0 and 14% in HISS (root mean squares, over their mean of 1.3 eV). These defects' prefactors weren't tested, and nor was the harmonic approximation. We know of no measured barrier or rate that is surely this defect's, so these values are unchecked."], "members": [{"member": "In:Ga:Zn = 4:1:1, cooled at 10 K/ps", "note": "Over 4 of 7 sites, with a standard error of about 3.08. Those that have it needn't be typical. At 4 of them, in some method and with electrons at the conduction edge, the defect may sooner change its charge.", "r²SCAN": -0.9, "HSE06": -1.1, "DD-PBE0": -1.0, "HISS": -0.8, "HSE06, relaxed": -1.0}, {"member": "In:Ga:Zn = 3:2:1, cooled at 10 K/ps", "note": "Over 6 of 8 sites, with a standard error of about 0.96. Those that have it needn't be typical. At 6 of them, in some method and with electrons at the conduction edge, the defect may sooner change its charge.", "r²SCAN": -1.6, "HSE06": -2.4, "DD-PBE0": -2.4, "HISS": -2.8, "HSE06, relaxed": -2.3}, {"member": "In:Ga:Zn = 1:4:1, cooled at 10 K/ps", "note": "Over 7 of 8 sites, with a standard error of about 2.46. At 7 of them, in some method and with electrons at the conduction edge, the defect may sooner change its charge.", "r²SCAN": -3.8, "HSE06": -4.8, "DD-PBE0": -4.9, "HISS": -5.2, "HSE06, relaxed": -4.6}, {"member": "In:Ga:Zn = 0:5:1, cooled at 10 K/ps", "note": "Over 7 of 8 sites, with a standard error of about 2.68. At 7 of them, in some method and with electrons at the conduction edge, the defect may sooner change its charge.", "r²SCAN": -0.3, "HSE06": -1.4, "DD-PBE0": -1.6, "HISS": -2.3, "HSE06, relaxed": -1.2}], "agreement": {"margin": 4.36, "all methods": {"on_each_member's_sign": {"agree": 0, "disagree": 0, "too_close_to_tell": 4}, "on_each_pair's_order": {"agree": 0, "disagree": 0, "too_close_to_tell": 6}}, "HSE06 against r²SCAN": {"on_each_member's_sign": {"agree": 0, "disagree": 0, "too_close_to_tell": 4}, "on_each_pair's_order": {"agree": 0, "disagree": 0, "too_close_to_tell": 6}, "mean_difference": -0.775, "mean_absolute_difference_as_percent_of_the_mean_size": null, "mean_absolute_difference_in_changes_between_members_as_percent_of_their_mean_size": null}, "DD-PBE0 against r²SCAN": {"on_each_member's_sign": {"agree": 0, "disagree": 0, "too_close_to_tell": 4}, "on_each_pair's_order": {"agree": 0, "disagree": 0, "too_close_to_tell": 6}, "mean_difference": -0.825, "mean_absolute_difference_as_percent_of_the_mean_size": null, "mean_absolute_difference_in_changes_between_members_as_percent_of_their_mean_size": null}, "HISS against r²SCAN": {"on_each_member's_sign": {"agree": 0, "disagree": 0, "too_close_to_tell": 4}, "on_each_pair's_order": {"agree": 0, "disagree": 0, "too_close_to_tell": 6}, "mean_difference": -1.12, "mean_absolute_difference_as_percent_of_the_mean_size": null, "mean_absolute_difference_in_changes_between_members_as_percent_of_their_mean_size": null}, "HSE06, relaxed against r²SCAN": {"on_each_member's_sign": {"agree": 0, "disagree": 0, "too_close_to_tell": 4}, "on_each_pair's_order": {"agree": 0, "disagree": 0, "too_close_to_tell": 6}, "mean_difference": -0.625, "mean_absolute_difference_as_percent_of_the_mean_size": null, "mean_absolute_difference_in_changes_between_members_as_percent_of_their_mean_size": null}}}]}